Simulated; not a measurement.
{"formula": "LiO3", "space_group": "Imm2", "property": "surface energy and band edges", "of": {"face": "(0 0 1)", "terminations": ["2 O, with LiO at 0.76 Å beneath it as cut", "LiO, with 2 O at 0.76 Å beneath it as cut"]}, "method": {"name": "r²SCAN on a slab", "program": "dft"}, "notes": ["The slab's two sides differ, so its energy and stress are their means, and any pair of numbers is in the order of the terminations.", "The slab is bare and stoichiometric. A learned potential (PET-OMat) chose its cut.", "The remaining notes are on the crystal's structure and ground state.", "r²SCAN can choose the wrong magnetic order, or give one to a crystal that really has none."], "caution": "Some of these results are doubtful; see the notes after them.", "values": {"mean_surface_energy_J_per_m2": null, "ionisation_energy_eV": null, "electron_affinity_eV": null}, "structure": {"cell": {"a": 2.898, "b": 4.953, "c": 5.413}, "sites": [["Li", "2a", 0, 0, 0], ["O", "2a", 0, 0, 0.5024], ["O", "4d", 0, 0.2231, 0.6422]], "relaxed_in": "r²SCAN", "starting_structure": "a calculated one from the Open Quantum Materials Database", "slab": {"atoms": 48, "thickness_A": 16.2, "surface_cell": {"a": 5.74, "b": 5.74, "gamma": 60.7}}}, "ground_state": {"method": "r²SCAN", "program": "dft", "energy_above_hull_meV_per_atom": 118, "magnetic_order": "antiferromagnetic"}, "notes_on_the_results": {"notes": ["As cut, the slab has an electric field inside, from a polar cut or from charge that passes between its sides, and it wasn't relaxed. Another termination of this face needn't have one. Such a field tilts a slab's levels, and makes its energy depend on its thickness. So its figures are unreliable, and none is given as a value.", "The cut breaks 13.9 Li–O (2.23 Å) bonds per nm², besides 13.9 Li–O (2.69 to 2.72 Å) contacts, for the two new faces together.", "The remaining notes are on the crystal's structure and ground state.", "Where a spin is spread over several atoms, as here, the gap in r²SCAN was typically about half of HSE06's in our tests."], "on_the_method": {"known_error": "None applies, since it gives no value."}}, "run_times": {"this_property": ["The learned potential PET-OMat, first guess at the structure, which DFT may not use (8 atoms): 9 s on 4 vCPUs (AMD EPYC).", "The learned potential PET-OMat, screening and relaxations of candidate slabs, 4 runs (at most 96 atoms): from 67 s (1 face) to 4.2 min (12 faces) on 16 vCPUs, summing to 10 min.", "r²SCAN relaxation in a fixed cell, 4 runs (spin-polarised, cell with vacuum): from 17 s (24 atoms, 25 k-points, 5 steps) to 32 s (32 atoms, 25 k-points, 5 steps) on 16 vCPUs (AMD EPYC), summing to 97 s.", "r²SCAN single point, 16 runs (spin-polarised): from 9 s (24 atoms, 16 k-points, cell with vacuum) to 11 min (96 atoms, 60 k-points, cell with vacuum) on 16 vCPUs (AMD EPYC), summing to 22 min.", "r²SCAN single point, 4 runs (8 atoms, spin-polarised): from 9 s (180 k-points) to 11 s (144 k-points) on 4 vCPUs (AMD EPYC), summing to 40 s.", "r²SCAN single point with band energies, 2 runs (spin-polarised, cell with vacuum): 47 s (32 atoms, 36 k-points, bands at 56 k-points) and 59 s (48 atoms, 16 k-points, bands at 38 k-points) on 16 vCPUs (AMD EPYC).", "r²SCAN single point with band energies (8 atoms, 96 k-points, bands at 1 k-point, spin-polarised): 7 s on 4 vCPUs (AMD EPYC).", "HSE06 single point with band energies (8 atoms, 96 k-points, bands at 4 k-points, spin-polarised): 15 s on 16 vCPUs (AMD EPYC).", "HSE06 single point, 2 runs (spin-polarised, cell with vacuum): 51 s (32 atoms, 9 k-points) and 54 s (24 atoms, 16 k-points) on 16 vCPUs (AMD EPYC).", "Together these used 10 vCPU-hours.", "These runs were for 5 cuts of its faces together."]}}